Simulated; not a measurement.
{"formula": "Hg4Te3S", "space_group": "P-4m2", "property": "surface energy and work function", "of": {"face": "(1 1 0)", "termination": "half a plane of Hg, with Te3S at 1.60 Å beneath it as cut"}, "method": {"name": "r²SCAN+rVV10 on a slab", "program": "dft"}, "notes": ["The cut leaves half of one plane on each side, and a face that ends in a whole plane can have very different values.", "The cut breaks 7.4 Hg–Te (2.81 to 2.82 Å) and 2.5 Hg–S (2.61 Å) bonds per nm², for the two new faces together.", "The slab is bare and stoichiometric. A learned potential (PET-OMat) chose its cut and starting positions, from which r²SCAN+rVV10 relaxed it.", "The values leave out spin–orbit coupling."], "caution": "Some of these results are doubtful; see the notes after them.", "structure": {"cell": {"a": 4.521, "c": 12.639}, "sites": [["Hg", "2g", 0, 0.5, 0.1328], ["Hg", "2g", 0, 0.5, 0.6036], ["Te", "1a", 0, 0, 0], ["Te", "2f", 0.5, 0.5, 0.2648], ["S", "1d", 0, 0, 0.5]], "relaxed_in": "r²SCAN+rVV10", "starting_structure": "a calculated one, made by putting other elements into a structure from the Materials Project or the Crystallography Open Database and relaxing it with the learned potential PET-OMat", "slab": {"atoms": 32, "thickness_A": 12.8, "surface_cell": {"a": 6.39, "b": 12.64, "gamma": 90.0}}}, "values": {"surface_energy_J_per_m2": null, "work_function_eV": null}, "ground_state": {"method": "r²SCAN+rVV10", "program": "dft", "energy_above_hull_meV_per_atom": 30, "magnetic_order": "none"}, "notes_on_the_results": {"notes": ["More than 3.5 Å below the face, neighbouring atoms move 0.6 Å against each other as the slab relaxes, so it may no longer be a piece of this crystal. So its figures are unreliable, and none is given as a value.", "The remaining notes are on the crystal's structure and ground state.", "The ground state's bands, in r²SCAN+rVV10, touch or overlap only slightly, and that functional can close a real gap."], "on_the_method": {"known_error": "None applies, since it gives no value."}}, "run_times": {"this_property": ["The learned potential PET-OMat, first guess at the structure, which DFT may not use (8 atoms): 12 s on 4 vCPUs (AMD EPYC).", "The learned potential PET-OMat, screening and relaxations of candidate slabs, 3 runs (at most 112 atoms): from 23 s (1 face) to 4.0 min (14 faces) on 16 vCPUs (AMD EPYC), summing to 5.3 min.", "r²SCAN+rVV10 relaxation in a fixed cell, 5 runs (cell with vacuum): from 30 s (16 atoms, 36 k-points, 5 steps) to 2.2 min (32 atoms, 18 k-points, 8 steps) on 16 vCPUs (AMD EPYC), summing to 6.0 min.", "r²SCAN+rVV10 single point, 8 runs: from 25 s (16 atoms, 81 k-points, cell with vacuum) to 93 s (24 atoms, 60 k-points, cell with vacuum) on 16 vCPUs (AMD EPYC), summing to 6.8 min.", "r²SCAN+rVV10 single point with band energies, 4 runs (cell with vacuum): from 36 s (16 atoms, 81 k-points, bands at 13 k-points) to 1.8 min (24 atoms, 60 k-points, bands at 18 k-points) on 16 vCPUs (AMD EPYC), summing to 4.5 min.", "Together these used 6.1 vCPU-hours.", "These runs were for 5 cuts of its faces together."]}}